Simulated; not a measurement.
{"formula": "PaCl4", "space_group": "I4_1/a", "property": "magnetic ground state among collinear orders", "method": {"name": "r²SCAN+rVV10", "program": "dft", "known_error": "On compounds of Ce, Yb and the actinides in our tests, it told rightly whether a magnet has a net moment or is an antiferromagnet in 29 of 41, and gave moments to 30 of 43 that have no magnetic order. Its competing phases and elements may have used any of our builds. Put on one zero, their energies agreed within 0.13 meV per atom in nine of ten, but about one magnetic run in fifty ended in another state."}, "notes": ["The moments are spins alone, and a site's is that within a sphere whose radius is about 0.4 of its atom's shortest bond.", "The values with spin–orbit coupling rest on a further run, with no atom moved and the spins started along c. All the others leave it out.", "Few compounds of Pa have been made, so a missing competing phase is likelier than usual.", "A partly filled 5f shell has several states in r²SCAN, and a calculation can end in one that is up to 0.1 eV per atom above the lowest, with another gap and another ranking of the magnetic orders.", "The moments on protactinium are the spins alone, without the orbital moment, which opposes the spin and is usually as large or larger. The real moments on protactinium, and their order, may be quite different, or they may vanish.", "r²SCAN puts the filled 5f levels of protactinium too high and the empty ones too low, so the real gap may be much wider than r²SCAN's, as it was by 1.5 to 2 eV in our tests of three dioxides.", "With spin–orbit coupling a gap in r²SCAN+rVV10 is usually too narrow, so it needn't be nearer the real one than the gap without."], "caution": "Some of these results are doubtful; see the notes after them.", "values": {"magnetic_order": "ferromagnetic", "kind_of_order_is_decided_in_this_method": true, "net_moment_μB_per_formula_unit": 1.0, "magnetisation_T": 0.091, "site_moments_μB": {"Pa": 0.92}, "with_spin_orbit": {"sizes_of_spin_moments_μB": {"Pa": 0.84}, "net_spin_moment_μB_per_formula_unit": 0.92}, "without_it_on_the_same_k_points": {"sizes_of_spin_moments_μB": {"Pa": 0.92}, "net_spin_moment_μB_per_formula_unit": 1.0}, "list_of_orders": [{"order": "parallel spins", "energy_meV_per_magnetic_atom": 0}, {"order": "spins opposed in 1/4 of the Pa–Pa pairs at 4.50 Å and half at 6.32 Å", "energy_meV_per_magnetic_atom": 1.1}, {"order": "spins opposed in half of the Pa–Pa pairs at 4.50 Å and all at 6.32 Å", "energy_meV_per_magnetic_atom": 2.2}, {"order": "spins opposed in half of the Pa–Pa pairs at 4.50 Å and none at 6.32 Å", "energy_meV_per_magnetic_atom": 2.2}, {"order": "spins opposed in all of the Pa–Pa pairs at 4.50 Å and none at 6.32 Å", "energy_meV_per_magnetic_atom": 4.2}]}, "structure": {"origin_choice": 2, "cell": {"a": 6.322, "c": 12.791}, "sites": [["Pa", "4a", 0, 0.25, 0.125], ["Cl", "16f", 0.1632, 0.0282, 0.2995]], "relaxed_in": "r²SCAN+rVV10", "starting_structure": "a guess, made by putting other elements into another crystal's structure, and relaxing or resizing it with learned potentials"}, "ground_state": {"method": "r²SCAN+rVV10", "program": "dft", "energy_above_hull_meV_per_atom": 0}, "notes_on_the_results": {"notes": ["By their coarse meshes of k-points, the list's energies can be several meV off.", "This is the lowest state found from seven collinear starts. The list's distances and energies, per Pa, are from rougher runs with fewer k-points, on the structure relaxed from parallel spins. With the full k-points, and relaxed only where that promised a gain, the best other state lies 1.1 meV per Pa higher. The list leaves out further states, from +3.2 up."]}}